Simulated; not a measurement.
{"formula": "MgRhB", "space_group": "P6_222", "property": "optical response and colour of a metal", "method": {"name": "r²SCAN", "program": "dft", "known_error": "In our tests on 21 metals, its reflectance near 633 nm missed the measured one by 4 percentage points in the median, but by 19 to 28 in copper, TiN and AuAl₂, and in an earlier test by 38 in VN."}, "notes": ["The spectrum is that of independent particles, without local fields or spin–orbit coupling. The free electrons' damping isn't calculated, but taken as 0.1 eV. The transitions between bands are smeared by 0.1 eV, and their lifetimes, which would smooth peaks and dips, are left out.", "A reflectance is a flat surface's at normal incidence, and the colour is that of its mirror reflection in daylight. They and ε are means over polarisations. The film is free-standing and has that mean ε, and the sunlight is AM1.5G. The sphere is far smaller than the wavelength, and a value for a range is a mean over photon energy.", "The lowest plasmon is taken as the first energy at which ε₁ rises through zero with an ε₂ under 2, or under 5 if that zero is sharp. The strongest peak of energy loss can lie far higher. Over 8 eV ε₁ often grazes zero, so the plasmon can be many eV wide, and another zero could have counted. Its energy hasn't been tested against measurement."], "values": {"unscreened_plasma_energy_of_free_electrons_eV": 2.06, "least_unscreened_plasma_energy_over_polarisations_eV": 1.74, "polarisation_of_plasmon_and_onset": "across c", "lowest_plasmon_eV": 19.0, "interband_onset_eV": null, "reflectance_percent": {"450 nm": 46, "550 nm": 52, "633 nm": 50, "650 nm": 50}, "permittivity_at_633_nm": {"ε1": 7.4, "ε2": 20}, "interband_ε2": {"0.5 eV": 43, "0.75 eV": 28, "1 eV": 18, "1.25 eV": 17, "1.5 eV": 25, "2 eV": 19, "3 eV": 13, "5 eV": 9.2}, "colour_CIELAB": {"L*": 76, "a*": -2, "b*": 4, "C*": 4}, "sunlight_absorbed_by_an_opaque_piece_percent": 50, "daylight_through_a_10_nm_film_percent": 23, "width_of_hyperbolic_range_eV": 0.0, "absorption_of_a_small_sphere_in_water_um2_per_um3": {"400 to 700 nm": 13, "700 to 1350 nm": 4.6}, "mean_interband_ε2_from_800_to_2500_nm": 24}, "structure": {"cell": {"a": 5.234, "c": 9.416}, "sites": [["Mg", "3a", 0, 0, 0], ["Mg", "3d", 0.5, 0, 0.5], ["Rh", "6f", 0.5, 0, 0.2141], ["B", "6i", 0.4006, 0.8012, 0]], "relaxed_in": "r²SCAN", "starting_structure": "a calculated one from the Open Quantum Materials Database"}, "ground_state": {"method": "r²SCAN", "program": "dft", "energy_above_hull_meV_per_atom": 0, "magnetic_order": "none"}, "notes_on_the_results": {"notes": ["The free electrons' plasma energy is 2.06 eV (2.2 across c and 1.7 along c). The plasmon is given for light polarised across c, where the crystal conducts best. That polarisation's ε₁ first rises through zero at 0.25 eV, but with an ε₂ of 72 that is too damped to count as a plasmon. The lowest zero that is sharp, or has little loss, is the plasmon at 19.00 eV.", "Up to 8 eV, the mean ε₂ of the transitions between bands has a local peak of 25 at 1.5 eV. For light polarised across c, the ε₂ of the transitions between bands is already over 1 at 0.3 eV, the lowest energy that is looked at, so no onset is given. A clear window, in which it stays under 1 just above the plasmon, is looked for only where the plasmon lies under 5 eV.", "At 633 nm, by axis, ε is 11 + 18i across c and −0.32 + 23i along c. Depending on the polarisation, it reflects 47% across c and 56% along c, a contrast of 9 points.", "The absorption of a small sphere of it in water has no strong, clear peak between 0.5 and 5 eV, but rises to 59 μm² per μm³ by 5 eV. The sphere's plasmon needs ε₁ near −3.5 and a small ε₂.", "From 1.68 eV to 2.29 eV, ε₁ is negative for one polarisation and positive for another, and that is the widest of several such stretches. But to count as hyperbolic it has to be larger in size than ε₂ in both, and no such range is 0.05 eV wide. Within that stretch it comes nearest at 1.80 eV, where ε is 12 + 16i across c and −3.0 + 28i along c."]}, "run_times": {"this_property": ["r²SCAN single point with independent-particle optics (18 atoms, 405 k-points, 193 bands, k·p interpolation between the k-points): 2.3 min on 4 vCPUs (AMD EPYC)."]}}